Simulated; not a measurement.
{"formula": "K3ScV2O8", "space_group": "P-3m1", "property": "dielectric response", "method": {"name": "r²SCAN perturbation theory, at 0 K", "program": "dft", "known_error": "In our tests against measurements, in r²SCAN, electronic permittivities under 5, in transition metals' compounds, were typically 10% off (4 crystals), and static ones under 20 were 4% off (85, mostly measured at room temperature)."}, "notes": ["The indices and the reflectance, at normal incidence, hold well below the gap and above the vibrations, and the polarisability is by Clausius and Mossotti's relation. A single permittivity is a mean over directions, and the single index and the reflectance follow from the mean electronic permittivity. The principal indices are listed lowest first, and the birefringence is their spread.", "Tensors have x along a and y in the plane of a and b, and a Born tensor is that of the atom at its site's listed position, with a row for each direction of the field. An element's sites are numbered in the structure's order.", "The listed frequencies are harmonic, at Γ and transverse, with each degenerate set given once. Stability away from Γ wasn't calculated.", "The remaining notes are on the crystal's structure and ground state.", "In a chromate or an alkali metal's vanadate, the gap in r²SCAN can be too wide, as four were by 15 to 23% in our tests."], "structure": {"cell": {"a": 5.755, "c": 7.422}, "sites": [["K", "1a", 0, 0, 0], ["K", "2d", "1/3", "2/3", 0.317], ["Sc", "1b", 0, 0, 0.5], ["V", "2d", "1/3", "2/3", 0.7502], ["O", "2d", "1/3", "2/3", 0.9718], ["O", "6i", 0.1704, 0.8296, 0.6681]], "relaxed_in": "r²SCAN", "starting_structure": "a measured one from the Crystallography Open Database"}, "values": {"static_permittivity": 12.5, "electronic_permittivity": 3.36, "ionic_permittivity": 9.14, "refractive_index": 1.83, "principal_refractive_indices": [1.814, 1.843, 1.843], "birefringence": 0.029, "reflectance_below_the_gap": 0.086, "electronic_polarisability_Å3_per_formula_unit": 22.4, "static_permittivity_tensor": [[14.7, 0, 0], [0, 14.7, 0], [0, 0, 8.09]], "electronic_permittivity_tensor": [[3.4, 0, 0], [0, 3.4, 0], [0, 0, 3.29]], "born_charges_e": [{"site": "K1", "mean": 1.24, "tensor": [[1.23, 0, 0], [0, 1.23, 0], [0, 0, 1.24]]}, {"site": "K2", "mean": 1.17, "tensor": [[1.12, 0, 0], [0, 1.12, 0], [0, 0, 1.28]]}, {"site": "Sc", "mean": 5.16, "tensor": [[5.55, 0, 0], [0, 5.55, 0], [0, 0, 4.38]]}, {"site": "V", "mean": 3.72, "tensor": [[3.72, 0, 0], [0, 3.72, 0], [0, 0, 3.7]]}, {"site": "O1", "mean": -1.56, "tensor": [[-0.72, 0, 0], [0, -0.72, 0], [0, 0, -3.24]]}, {"site": "O2", "mean": -2.18, "tensor": [[-3.18, 1.17, -1.19], [1.17, -1.83, 0.69], [-0.96, 0.56, -1.52]]}], "infrared_active_frequencies_cm-1": [50, 119, 119, 158, 170, 263, 313, 320, 388, 390, 754, 838, 951], "permittivity_that_each_adds": [2.7, 0.0, 0.54, 1.16, 0.28, 2.27, 0.29, 0.52, 0.04, 0.2, 0.85, 0.21, 0.07], "other_optical_frequencies_cm-1": [56, 121, 129, 141, 171, 173, 228, 351, 386, 387, 745, 911, 969], "highest_polar_longitudinal_frequency_cm-1": 1011}, "ground_state": {"method": "r²SCAN", "program": "dft", "energy_above_hull_meV_per_atom": 0, "magnetic_order": "none"}, "notes_on_the_results": {"notes": ["Of the 9.14 that the ions add to the mean permittivity, 2.70 comes from the vibration at 50 cm⁻¹ (kinetic energy 76% K and 20% O), 2.27 from that at 263 cm⁻¹ (75% Sc and 22% O) and 1.16 from that at 158 cm⁻¹ (72% K and 19% O). The polar vibrations' mean frequency, weighted by what each adds and taken over inverse squares, is 87 cm⁻¹.", "The lowest optical vibration's kinetic energy is 76% K and 20% O, and the highest one's 70% O and 30% V.", "The structure's symmetry forbids piezoelectricity."]}, "run_times": {"this_property": ["r²SCAN DFPT Γ-point phonons, permittivity and Born charges with their ground state (14 atoms, 48 k-points, further k-points of its own for the field's response): 21 s on 16 vCPUs (AMD EPYC)."]}}